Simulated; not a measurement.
{"formula": "HfZr3Al8", "space_group": "R3m", "property": "orbital make-up of the electronic states", "method": {"name": "r²SCAN, with Löwdin's projections of the states", "program": "our DFT code", "known_error": "In our tests on 61 crystals, our DFT code and VASP agreed within 0.05 eV on a centre and 1 point on a share nine times in ten, but another choice of orbitals often changes a share by 10 to 60% of itself, and typically moves a centre by 0.1 eV, or by 0.3 for an early metal's d and 0.7 for a metal's p."}, "notes": ["Our DFT code projects the states on free atoms' orbitals, made orthogonal by Löwdin's method, and our own script averages over energy, so counts and shares are approximate.", "A shell's centre is the mean energy of the middle 80% of its filled states, over all its element's atoms, and its marks are the means around their 10% and 90% points. Its count includes its share of the bonds, so a formally empty shell has one too.", "Energies are from the Fermi level, and states are counted down to −17 eV. A shell may have gaps between its marks, so its centre is a mean and needn't be a level. Weight in a distant band can pull a mark far out, and the centre too.", "Densities of states are of both spins, and are converged to about 5%, except beside narrow peaks and in dips. Those at the Fermi level are averaged over about 0.1 eV, so beside a steep edge they take in its tail.", "The rest of the states lies in shells that aren't named, such as most elements' outer s, or in no orbital, as between the atoms. Most metals' empty p shells aren't projected on, so their neighbours' counts and shares take in part of that weight.", "These states are calculated without spin–orbit coupling, which would split Hf 5d."], "structure": {"cell": {"a": 5.294, "c": 25.908}, "sites": [["Hf", "3a", 0, 0, 0], ["Zr", "3a", 0, 0, 0.1249], ["Zr", "3a", 0, 0, 0.4998], ["Zr", "3a", 0, 0, 0.6255], ["Al", "3a", 0, 0, 0.3126], ["Al", "3a", 0, 0, 0.8125], ["Al", "9b", 0.1667, 0.8333, 0.3957], ["Al", "9b", 0.1665, 0.8335, 0.8961]], "relaxed_in": "r²SCAN", "starting_structure": "a calculated one from the Alexandria database"}, "values": {"filled_shells": {"Hf 5d": {"electrons_per_atom": 3.1, "centre_eV": -1.93, "lower_mark_eV": -5.3, "upper_mark_eV": -0.3}, "Zr 4d": {"electrons_per_atom": 3.2, "centre_eV": -1.79, "lower_mark_eV": -4.9, "upper_mark_eV": -0.3}, "Al 3p": {"electrons_per_atom": 2.3, "centre_eV": -3.86, "lower_mark_eV": -8.1, "upper_mark_eV": -1.3}}, "states_at_the_fermi_level_per_eV_per_atom": 0.2, "mean_states_per_eV_per_atom_in_ranges_from_the_fermi_level": {"−1.5 to 0 eV": 0.55, "−0.3 to 0 eV": 0.45, "0 to 0.3 eV": 0.17, "0 to 1.5 eV": 0.53}, "shares_at_the_fermi_level_percent": {"Zr 4d": 66, "Hf 5d": 19, "Al 3p": 8, "the rest": 7}, "states_at_the_fermi_level_per_eV_per_atom_of_its_element": {"Hf 5d": 0.46, "Zr 4d": 0.53, "Al 3p": 0.023}}, "ground_state": {"method": "r²SCAN", "program": "our DFT code", "energy_above_hull_meV_per_atom": 4, "magnetic_order": "none"}, "notes_on_the_results": {"notes": ["Within 1.5 eV of the Fermi level the density of states, per eV and atom and averaged over about 0.1 eV, is highest (0.84) at −0.90 eV. It stays above half of that from −1.73 to −0.63 eV, which reaches beyond those 1.5 eV. Within 1.5 eV of the Fermi level it is lowest (0.14) at +0.10 eV."]}, "run_times": {"this_property": ["Our DFT code, r²SCAN single point with density of states (12 atoms, 8×8×8 k-mesh, 15×15×15 k-mesh for the density of states): 60 s on 16 vCPUs (Intel Xeon)."]}}